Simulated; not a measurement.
{"formula": "BaSrAl4O8", "space_group": "Imm2", "property": "lattice thermal conductivity", "of": {"temperature_K": 600}, "method": {"name": "the phonons' Boltzmann equation with three-phonon, four-phonon and isotope scattering, and wave-like tunnelling between branches, on forces from r²SCAN", "program": "The DFT code, phono3py 4.13 and FourPhonon 1.3, with our own scripts for the force constants", "known_error": "In our test of r²SCAN near 300 K on 44 crystals that are bonded in three dimensions, it lay typically 13% above single crystals' measured values and 50% above polycrystals', and one in ten was off by a factor of 2."}, "notes": ["Ba and Sr are ordered here on sites with like surroundings, over which a real sample may mix them at random. The conductivity is the ordered model's. Scattering by disorder is left out, so the disordered alloy's may be several times lower, above all where it mixes unlike masses.", "The conductivity is a mean over directions, for the perfect lattice as it is at 0 K, whether or not that survives to this temperature.", "The force constants were fitted to the forces in 100 randomly displaced supercells, with Born charges found by perturbation theory with r²SCAN.", "The strongest bonds set the cubic forces' share, which says little of a loosely held atom.", "The carriers' medians are weighted by the heat that each mode carries, and that of the free path needn't be the product of the other two. These medians follow whichever modes still carry the heat, so more scattering can raise them.", "Branches are counted from the lowest at each wavevector.", "The phonons' mesh has 450 wavevectors, and a listed mode's share of the heat is that of all its equivalent wavevectors together. The modes nearest Γ also stand for the longer waves that the mesh misses, so their shares, and those of the lowest frequencies, depend on the mesh. The four-phonon rates are sampled at random, so the lifetime and share of a mode that is scattered mostly that way can be far off.", "Tunnelling between branches is in the conductivity, and is left out of the shares of the heat and of the medians.", "Wavevectors q are in the reciprocal axes of the conventional cell.", "The remaining notes are on the crystal's structure and ground state.", "The gap in r²SCAN is typically 20 to 30% too narrow, by our tests."], "values": {"conductivity_W_per_m_K": 2.3, "conductivity_by_axis_W_per_m_K": {"a": 2.4, "b": 2.3, "c": 2.2}, "isotopically_pure_conductivity_W_per_m_K": 2.3, "conductivity_in_100_nm_grains_W_per_m_K": 2.0, "conductivity_by_axis_within_one_100_nm_grain_W_per_m_K": {"a": 2.1, "b": 2.1, "c": 1.9}, "frequency_below_which_heat_is_carried_in_100_nm_grains_cm-1": {"50%": 108, "90%": 569}, "percent_of_heat_by_the_lowest_three_branches_in_100_nm_grains": 46, "lattice_thermal_diffusivity_mm2_per_s": 0.85, "isochoric_heat_capacity_MJ_per_m3_K": 2.68, "heat_carriers": {"median_free_path_nm": 5.4, "median_speed_km_per_s": 2.7, "median_lifetime_ps": 2.7, "percent_of_heat_capacity_that_carries_half_the_heat": 1.2}, "frequency_below_which_heat_is_carried_cm-1": {"50%": 70, "90%": 516}, "percent_of_heat_by_frequency_cm-1": {"0 to 100": 56, "100 to 200": 12, "200 to 300": 9, "300 to 400": 9, "400 to 500": 4, "500 to 600": 3, "600 to 700": 4, "over 700": 4}, "percent_of_heat_by_branch": {"1": 15, "2": 23, "3": 17, "4": 2, "5": 1, "6": 2, "7 to 42": 41}, "modes_that_carry_the_most_heat": [{"branch": 3, "at": "q = (0, 1/5, 0)", "equivalent_wavevectors": 2, "frequency_cm-1": 50, "speed_km_per_s": 6.3, "lifetime_ps": 8.6, "percent_of_heat": 3.5}, {"branch": 3, "at": "q = (0, 0, 1/9)", "equivalent_wavevectors": 2, "frequency_cm-1": 46, "speed_km_per_s": 5.5, "lifetime_ps": 11, "percent_of_heat": 3.4}, {"branch": 2, "at": "q = (0, 0, 1/9)", "equivalent_wavevectors": 2, "frequency_cm-1": 26, "speed_km_per_s": 3.5, "lifetime_ps": 26, "percent_of_heat": 3.3}, {"branch": 2, "at": "q = (1/5, 0, 1/9)", "equivalent_wavevectors": 4, "frequency_cm-1": 38, "speed_km_per_s": 3.1, "lifetime_ps": 16, "percent_of_heat": 2.9}, {"branch": 3, "at": "q = (1/5, 0, 0)", "equivalent_wavevectors": 2, "frequency_cm-1": 49, "speed_km_per_s": 5.7, "lifetime_ps": 6.7, "percent_of_heat": 2.5}, {"branch": 1, "at": "q = (1/5, 0, 0)", "equivalent_wavevectors": 2, "frequency_cm-1": 28, "speed_km_per_s": 3.2, "lifetime_ps": 18, "percent_of_heat": 2.1}, {"branch": 2, "at": "q = (0, 1/5, 0)", "equivalent_wavevectors": 2, "frequency_cm-1": 26, "speed_km_per_s": 3.3, "lifetime_ps": 18, "percent_of_heat": 2.0}, {"branch": 2, "at": "q = (1/5, 1/5, 1/9)", "equivalent_wavevectors": 8, "frequency_cm-1": 47, "speed_km_per_s": 3.1, "lifetime_ps": 6.3, "percent_of_heat": 2.0}], "heat_capacity_weighted_anharmonic_linewidth_percent_of_frequency": 3.7, "cubic_forces_at_classical_thermal_displacements_percent_of_harmonic": 21, "four_phonon_percent_of_heat_carrying_phonons_scattering": 15, "tunnelling_percent_of_conductivity": 28}, "structure": {"cell": {"a": 8.35, "b": 9.113, "c": 5.086}, "sites": [["Ba", "2a", 0, 0, 0], ["Sr", "2b", 0, 0.5, 0.45], ["Al", "8e", 0.203, 0.3329, 0.9679], ["O", "4c", 0.2134, 0, 0.5761], ["O", "4d", 0, 0.3289, 0.052], ["O", "8e", 0.217, 0.3227, 0.623]], "relaxed_in": "r²SCAN", "starting_structure": "a calculated one, made by putting other elements into a structure from the Materials Project or the Crystallography Open Database and relaxing it with the learned potential PET-OMat"}, "ground_state": {"method": "r²SCAN", "program": "dft", "energy_above_hull_meV_per_atom": 0, "magnetic_order": "none"}, "notes_on_the_results": {"notes": ["The conductivity would be 14% higher without four-phonon scattering, and unchanged in the relaxation-time approximation.", "Our own correction for the longest sound waves, which phono3py's mesh samples poorly, gives 11% of the conductivity.", "The grains' walls are taken to scatter every phonon. The conductivity in grains includes 0.65 W/(m K) of tunnelling, which was calculated again with the walls' scattering added to the modes' widths. The values by axis within one grain include tunnelling.", "Tunnelling isn't calculated again for the mean values without four-phonon scattering and with one isotope of each element, but is held at 0.65 W/(m K).", "By the fitted force constants, the lowest optical mode at Γ is 74 cm⁻¹, moving the atoms mostly along c, with 70% of its kinetic energy on Ba, 11% on Sr and 11% on O; and the lowest mode of the waves that double the cell, at q = (0, 1/2, 1/2), is 58 cm⁻¹, moving the atoms mostly along c, with 78% of its kinetic energy on Ba and 12% on O. A mode can be low because its atoms are heavy, so these shares needn't show which atom is held most loosely.", "A separate calculation of its harmonic spectrum, by frozen waves, found no imaginary mode at its own wavevectors."]}, "run_times": {"this_property": ["Drawing of randomly displaced supercells: 2 s on 4 vCPUs (AMD EPYC).", "r²SCAN single point, 48 runs: from 11 s (42 atoms, 4 k-points) to 18 s (42 atoms, 2×2×2 k-mesh) on 4 vCPUs (AMD EPYC), summing to 12 min.", "r²SCAN single point, 56 runs: from 5 s (70 atoms, 4 k-points) to 12 s (70 atoms, 2×2×2 k-mesh) on 16 vCPUs, summing to 8.1 min.", "r²SCAN DFPT permittivity and Born charges with their ground state (14 atoms, 45 k-points, further k-points of its own for the field's response): 11 s on 16 vCPUs (AMD EPYC).", "phono3py and FourPhonon, phonon Boltzmann transport with three-phonon scattering and randomly sampled four-phonon processes, after a fit of force constants to given forces (14 atoms, 450 three-phonon q-points): 3.5 min on 16 vCPUs (AMD EPYC).", "Together these used 3.9 vCPU-hours."]}}